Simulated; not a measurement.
{"formula": "Rb3Cl2F", "space_group": "Immm", "property": "band gap", "method": {"name": "HSE06, without phonons or spin–orbit coupling, but for the values that name the coupling", "program": "dft"}, "structure": {"cell": {"a": 4.33, "b": 6.325, "c": 13.302}, "sites": [["Rb", "2a", 0, 0, 0], ["Rb", "4i", 0, 0, 0.3592], ["Cl", "4j", 0.5, 0, 0.1747], ["F", "2d", 0.5, 0, 0.5]], "relaxed_in": "r²SCAN+rVV10", "starting_structure": "a calculated one from the Alexandria database"}, "values": {"band_gap_eV": 6.31, "gap_type": "direct", "valence_top_at": "Γ", "conduction_bottom_at": "Γ", "least_direct_gap_eV": 6.31, "band_gap_with_spin_orbit_eV": 6.28}, "ground_state": {"method": "r²SCAN+rVV10", "program": "dft", "energy_above_hull_meV_per_atom": 49, "band_gap_eV": 5.45, "magnetic_order": "none"}, "notes_on_the_results": {"notes": ["The gap with spin–orbit coupling is HSE06's, less the 0.03 eV that the coupling takes from the gap in r²SCAN on this structure."], "on_the_method": {"known_error": "In our tests on 19 halides to which it gave over 6 eV, HSE06 was 2 eV narrower than the measured gap on average."}}, "run_times": {"this_property": ["HSE06 single point with band energies (6 atoms, 36 k-points, bands at 3 k-points): 11 s on 16 vCPUs (Intel Xeon).", "r²SCAN single point, 2 runs (6 atoms): 7 s (48 k-points) and 13 s (192 k-points) on 4 vCPUs (Intel Xeon).", "r²SCAN single point with band energies, 2 runs (6 atoms, 48 k-points): 7 s (bands at 4 k-points) and 18 s (bands at 78 k-points) on 4 vCPUs (Intel Xeon).", "r²SCAN+SOC single point with band energies (6 atoms, 48 k-points, with a search for the band edges over many further k-points): 10 s on 16 vCPUs (Intel Xeon).", "Together these used 8.6 vCPU-minutes.", "Of these, the runs added for a study of the band edges with spin–orbit coupling (methods run: r²SCAN, r²SCAN+SOC) used 5.7 vCPU-minutes.", "A calculation may also rest on runs that weren't added for it."]}}